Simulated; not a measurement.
{"formula": "BaBi(CO3)2", "space_group": "C2/c", "property": "optical response and colour of a metal", "method": {"name": "r²SCAN", "program": "dft", "known_error": "In our tests on 21 metals, its reflectance near 633 nm missed the measured one by 4 percentage points in the median, but by 19 to 28 in copper, TiN and AuAl₂, and in an earlier test by 38 in VN."}, "notes": ["The spectrum is that of independent particles, without local fields or spin–orbit coupling. The free electrons' damping isn't calculated, but taken as 0.1 eV. The transitions between bands are smeared by 0.1 eV, and their lifetimes, which would smooth peaks and dips, are left out.", "A reflectance is a flat surface's at normal incidence, and the colour is that of its mirror reflection in daylight. They and ε are means over polarisations. The film is free-standing and has that mean ε, and the sunlight is AM1.5G. The sphere is far smaller than the wavelength, and a value for a range is a mean over photon energy.", "The lowest plasmon is taken as the first energy at which ε₁ rises through zero with an ε₂ under 2, or under 5 if that zero is sharp. The strongest peak of energy loss can lie far higher."], "caution": "Some of these results are doubtful; see the notes after them.", "values": {"unscreened_plasma_energy_of_free_electrons_eV": 2.41, "least_unscreened_plasma_energy_over_polarisations_eV": 0.18, "polarisation_of_plasmon_and_onset": "in the direction in which the crystal conducts best", "lowest_plasmon_eV": 2.5, "interband_onset_eV": null, "width_of_clear_window_above_plasmon_eV": 1.28, "reflectance_percent": {"450 nm": 9, "550 nm": 36, "633 nm": 38, "650 nm": 38}, "permittivity_at_633_nm": {"ε1": 1.9, "ε2": 0.08}, "interband_ε2": {"0.5 eV": 0.05, "0.75 eV": 0.01, "1 eV": 0.01, "1.25 eV": 0.01, "1.5 eV": 0.01, "2 eV": 0.01, "3 eV": 0.24, "5 eV": 1.0}, "colour_CIELAB": {"L*": 65, "a*": -8, "b*": 45, "C*": 46}, "sunlight_absorbed_by_an_opaque_piece_percent": 67, "daylight_through_a_10_nm_film_percent": 99, "width_of_hyperbolic_range_eV": 2.16, "absorption_of_a_small_sphere_in_water_um2_per_um3": {"400 to 700 nm": 8.7, "700 to 1350 nm": 19}, "mean_interband_ε2_from_800_to_2500_nm": 0.01}, "structure": {"cell": {"a": 9.725, "b": 9.336, "c": 6.893, "beta": 106.01}, "sites": [["Ba", "4e", 0, 0.0809, 0.25], ["Bi", "4e", 0, 0.5268, 0.25], ["C", "8f", 0.2326, 0.1205, 0.6646], ["O", "8f", 0.1171, 0.1882, 0.6443], ["O", "8f", 0.142, 0.3263, 0.2513], ["O", "8f", 0.23, 0.0109, 0.0997]], "relaxed_in": "r²SCAN", "starting_structure": "a calculated one from the Alexandria database"}, "ground_state": {"method": "r²SCAN", "program": "dft", "energy_above_hull_meV_per_atom": 91, "magnetic_order": "none"}, "notes_on_the_results": {"notes": ["The free electrons' plasma energy is 2.41 eV (4.2 along c, 0.2 perpendicular to the bc plane and 0.2 along b). The plasmon is given for light polarised in the direction in which the crystal conducts best. With the transitions between bands, the lowest plasmon lies at 2.50 eV, where that polarisation's ε₁ rises through zero and ε₂, with the free electrons' part, is 0.13.", "Up to 8 eV, the mean ε₂ of the transitions between bands has a local peak of 2.5 at 5.4 eV. For light polarised in the direction in which the crystal conducts best, the ε₂ of the transitions between bands is already over 1 at 0.3 eV, the lowest energy that is looked at, so no onset is given. But it falls under 1 higher up. Counting only energies below 5 eV, it stays there longest from 0.34 eV, and that stretch ends at 3.78 eV. It stays under 1 from the plasmon up to 3.78 eV, which is a clear window of 1.28 eV.", "At 633 nm, by axis, ε is −2.2 + 0.23i along c, 3.7 + 0.02i along b and 4.2 + 0.00i perpendicular to the bc plane. Depending on the polarisation, the reflectance runs from 10 to 91%, a contrast of 81 points.", "Between 0.5 and 5 eV, a small sphere of it in water absorbs with its most prominent peak at 1.75 eV, where its cross-section for each volume is 193 μm² per μm³ and ε is −3.5 + 0.32i for the polarisation that absorbs most. The sphere's plasmon needs ε₁ near −3.5 and a small ε₂.", "From 0.3 eV, the lowest energy that is looked at, to 2.46 eV the crystal is hyperbolic: ε₁ is negative for one polarisation and positive for another, and in both larger in size than ε₂. The loss matters least at 1.50 eV, where ε is −5.9 + 0.51i along c and 4.1 + 0.00i perpendicular to the bc plane. Its upper end is set by the negative ε₁, and just beyond it ε is −0.11 + 0.13i along c.", "Its free electrons move almost only along one direction. Such a metal often opens a gap by a Peierls distortion, which needs a larger cell or less symmetry than the relaxation allows.", "The remaining notes are on the crystal's structure and ground state.", "The ground state's bands, in r²SCAN, touch or overlap only slightly, and that functional can close a real gap."]}, "run_times": {"this_property": ["r²SCAN single point with independent-particle optics (20 atoms, 120 k-points, 60-point k-mesh for the optics, 171 bands, k·p interpolation between the k-points): 32 s on 16 vCPUs (AMD EPYC)."]}}